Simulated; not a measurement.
{"formula": "BaLa2Mn2O7", "space_group": "I4/mmm", "property": "magnetic ground state among collinear orders", "method": {"name": "r²SCAN+U (U = 1.7 eV on Mn)", "program": "dft", "known_error": "On oxides and halides with a U in our tests, it told rightly whether a magnet has a net moment or is an antiferromagnet in 158 of 184, missed measured ordered moments by 0.3 μB on average, and gave an order to 10 of 11 that really have none. Its competing phases and elements may have used one too. Put on one zero, their energies agreed within 0.13 meV per atom in nine of ten, but about one magnetic run in fifty ended in another state."}, "notes": ["The moments are spins alone, and a site's is that within a sphere whose radius is about 0.4 of its atom's shortest bond.", "The polarisation is averaged over about 0.1 eV."], "caution": "Some of these results are doubtful; see the notes after them.", "values": {"magnetic_order": "ferromagnetic", "kind_of_order_is_decided_in_this_method": false, "net_moment_μB_per_formula_unit": 8.0, "magnetisation_T": 0.58, "site_moments_μB": {"Mn": 3.5}, "spin_polarisation_at_fermi_level_percent": 100, "whole_band_gap_of_the_insulating_spin_eV": 3.55, "list_of_orders": [{"order": "parallel spins", "energy_meV_per_magnetic_atom": 0}, {"order": "spins opposed in none of the Mn–Mn pairs at 3.94 Å, none at 4.04 Å and half at 6.89 Å", "energy_meV_per_magnetic_atom": 0.7}, {"order": "spins opposed in 1/4 of the Mn–Mn pairs at 3.94 Å, half at 4.04 Å and 5/8 at 6.89 Å", "energy_meV_per_magnetic_atom": 104}, {"order": "spins opposed in none of the Mn–Mn pairs at 3.94 Å, all at 4.04 Å and half at 6.89 Å", "energy_meV_per_magnetic_atom": 116}, {"order": "spins opposed in all of the Mn–Mn pairs at 3.94 Å, all at 4.04 Å and 3/4 at 6.89 Å", "energy_meV_per_magnetic_atom": 360}]}, "structure": {"cell": {"a": 3.94, "c": 20.73}, "sites": [["Ba", "2a", 0, 0, 0], ["La", "4e", 0, 0, 0.1818], ["Mn", "4e", 0, 0, 0.4022], ["O", "2b", 0, 0, 0.5], ["O", "4e", 0, 0, 0.295], ["O", "8g", 0, 0.5, 0.1055]], "relaxed_in": "r²SCAN+U (U = 1.7 eV on Mn)", "starting_structure": "a guess, made by putting other elements into another crystal's structure, and relaxing or resizing it with learned potentials"}, "ground_state": {"method": "r²SCAN+U", "program": "dft", "energy_above_hull_meV_per_atom": 2}, "notes_on_the_results": {"notes": ["By their coarse meshes of k-points, the list's energies can be several meV off.", "The magnetic order is undecided, since the lowest states are too close to rank with confidence. One of them has opposed spins and no net moment, and the values are for another. The pairs that O bridges at over 140° are Mn–O–Mn at 3.94 Å (171°) and 4.05 Å (180°).", "This is the lowest state found from nine collinear starts. The list's distances and energies, per Mn, are from rougher runs with fewer k-points, on the structure relaxed from parallel spins. With the two compared states relaxed and with the full k-points, the best other state lies 0.6 meV per Mn higher. The list leaves out further states, from +127 up.", "The Mn ions lie on a symmetry axis and, by a rough count from the net moment, may have their d level partly filled, and no run started from a Jahn–Teller distortion that alternates from ion to ion. So r²SCAN+U could have missed a gap that needs such a distortion, or an order of the orbitals or charges.", "The electrons with a U may settle in several states, and this is the lowest that a search found in this cell.", "It is a half-metal, with its gap in the minority spin.", "The crystal comes out as a metal with its U, which suits insulators: a U favours moments, and an order of charges or orbitals that would open a gap can be missed."]}}